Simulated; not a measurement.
{"formula": "Co2NiGa2", "space_group": "Cmcm", "property": "magnetic moments under pressure", "method": {"name": "r²SCAN, from cells of slightly less and more volume with the shape and atoms relaxed, at 0 K", "program": "dft", "known_error": "In our tests of r²SCAN on three strongly magnetic metals, the net moment's fall with pressure was within 12% of the measured one in two of them, but three times too small in YFe₂, and in 29 crystals whose d ln m/d ln V was 1 or more, another meta-GGA found no magnetic order in half, and typically differed by a factor of two in the rest."}, "notes": ["The remaining notes are on the crystal's structure and ground state.", "r²SCAN puts the magnetic metals Cr, Fe and Co too low in energy beside many of their compounds, so one that has been made can seem unstable, most of all where that element is among its competing phases.", "r²SCAN can give a metal moments that are too large, or that the real one lacks, and can choose the wrong order."], "values": {"log_moment_slope_with_log_volume": 1.2, "hydrostatic_bulk_modulus_GPa": 178}, "structure": {"cell": {"a": 2.938, "b": 20.085, "c": 3.956}, "sites": [["Co", "4c", 0, 0.0518, 0.25], ["Co", "4c", 0, 0.2497, 0.25], ["Ni", "4c", 0, 0.8511, 0.25], ["Ga", "4c", 0, 0.4513, 0.25], ["Ga", "4c", 0, 0.6516, 0.25]], "relaxed_in": "r²SCAN", "starting_structure": "a calculated one from the Alexandria database"}, "ground_state": {"method": "r²SCAN", "program": "dft", "energy_above_hull_meV_per_atom": 54, "magnetic_order": "ferromagnetic"}, "notes_on_the_results": {"notes": ["With 2% less and more volume (steps of 0.02 in ln V), and the shape and atoms relaxed, in the same magnetic order, the pressure changes by +3.73 and −3.39 GPa, which is a bulk modulus of 178 GPa. Each 1% of volume changes a by 0.31%, b by 0.36% and c by 0.33%.", "The integral of the spin density's size, which is 0.65 μB per atom, changes by −2.43% when squeezed and by +2.35% when stretched, so d ln m/d ln V is 1.20. The net moment changes by −0.058 and +0.056 μB per formula unit."]}, "run_times": {"this_property": ["r²SCAN relaxation in a fixed cell, 6 runs (10 atoms, 800 k-points, spin-polarised): from 30 s (1 step) to 71 s (4 steps) on 16 vCPUs (Intel Xeon), summing to 5.2 min."]}}